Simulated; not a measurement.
{"formula": "LaCu2ZnAl", "space_group": "I-4m2", "property": "relaxed structure and formation energy", "method": {"name": "r²SCAN", "program": "dft", "known_error": "On alloys and other crystals with few anions or none in our tests, it missed measured formation enthalpies by 0.05 eV per atom and volumes by 1.5% on average. Its competing phases and elements may have used any of our builds. Put on one zero, their energies agreed within 0.13 meV per atom in nine of ten, but about one magnetic run in fifty ended in another state."}, "notes": ["The hull is built from a list of measured and predicted phases of these elements, in the same method. Most of those were relaxed by a learned potential and then loosely by DFT, which in a few left the potential's cell as it was.", "In our tests the cohesive energies of 22 transition metals missed by 0.4 eV per atom on average, and a compound carries its elements' errors in proportion.", "The states at the Fermi level are averaged over about 0.1 eV.", "The formation energy is relative to double hcp La, fcc Cu, hcp Zn and fcc Al.", "Our list of phases has no other structure of this formula, so none was compared."], "caution": "Some of these results are doubtful; see the notes after them.", "structure": {"cell": {"a": 4.161, "c": 10.624}, "sites": [["La", "2a", 0, 0, 0], ["Cu", "4e", 0, 0, 0.3819], ["Zn", "2c", 0, 0.5, 0.25], ["Al", "2d", 0, 0.5, 0.75]], "relaxed_in": "r²SCAN", "before_relaxation": {"source": "a calculated one from the Alexandria database", "space_group": "I-4m2", "cell": {"a": 4.098, "c": 11.147}, "sites": [["La", "2a", 0, 0, 0], ["Cu", "4e", 0, 0, 0.3862], ["Zn", "2c", 0, 0.5, 0.25], ["Al", "2d", 0, 0.5, 0.75]]}}, "values": {"formation_energy_eV_per_atom": -0.314, "energy_above_hull_meV_per_atom": 59, "cohesive_energy_eV_per_atom": 3.67, "band_gap_eV": 0.0, "states_at_fermi_level_per_eV_per_atom": 0.82, "unenhanced_sommerfeld_coefficient_mJ_per_K2_per_mol_of_atoms": 1.93, "density_g_per_cm3": 6.47, "volume_Å3_per_atom": 18.4, "magnetic_order": "none", "dimensions_of_bonding": 3, "is_polar": false, "nearest_neighbours_Å": {"Cu–Al": 2.51, "Cu–Cu": 2.51, "Cu–Zn": 2.51, "La–Cu": 3.2}, "neighbours": {"La": "8 Cu at 3.20 Å, 4 Zn at 3.37 Å and 4 Al at 3.37 Å", "Cu": "1 Cu at 2.51 Å, 2 Zn at 2.51 Å, 2 Al at 2.51 Å and 4 La at 3.20 Å", "Zn": "4 Cu at 2.51 Å, 4 Al at 2.94 Å and 4 La at 3.37 Å [distorted cuboctahedron]", "Al": "4 Cu at 2.51 Å, 4 Zn at 2.94 Å and 4 La at 3.37 Å [distorted cuboctahedron]"}, "lowest_mixture_of_other_formulas": [{"formula": "LaCu3Al2", "space_group": "Cmmm", "share_of_atoms": 0.6, "formation_energy_eV_per_atom": -0.401, "structure_is_from": "the Materials Project"}, {"formula": "LaCu2Zn3", "space_group": "P6/mmm", "share_of_atoms": 0.2, "formation_energy_eV_per_atom": -0.313, "structure_is_by_analogy": true}, {"formula": "LaZn2", "space_group": "Imma", "share_of_atoms": 0.15, "formation_energy_eV_per_atom": -0.4, "structure_is_from": "the Materials Project"}, {"formula": "LaCu2", "space_group": "P6/mmm", "share_of_atoms": 0.05, "formation_energy_eV_per_atom": -0.195, "structure_is_from": "the Materials Project"}], "energy_above_that_mixture_meV_per_atom": 59}, "notes_on_the_results": {"notes": ["DFT reaches this structure both by itself and after a learned potential has taken the relaxation's first steps. No distortion of lower symmetry was looked for, except any that an order of spins or orbitals brings, so the crystal may be unstable against one.", "In a separate calculation of its elastic constants at 0 K, a strain lowered the structure's energy, so it came out mechanically unstable. These values are for it undistorted.", "No lower state came from starting with parallel or opposed spins. The first, coarse run had moments, which died in the relaxation."]}, "run_times": {"relaxation_and_ground_state": ["The learned potential PET-MAD, first guess at the structure, which DFT may not use (5 atoms): 13 s on 4 vCPUs (Intel Xeon).", "r²SCAN single point, 11 runs: from 8 s (5 atoms, 400 k-points, light settings) to 27 s (10 atoms, 200 k-points, spin-polarised, light settings) on 4 vCPUs (AMD EPYC), summing to 2.5 min.", "r²SCAN single point (10 atoms, 288 k-points, spin-polarised, light settings): 18 s on 16 vCPUs (AMD EPYC).", "r²SCAN relaxation, 5 runs (5 atoms): from 10 s (147 k-points, 4 steps) to 31 s (400 k-points, spin-polarised, 5 steps) on 4 vCPUs (AMD EPYC), summing to 2.0 min.", "r²SCAN single point with band energies (5 atoms, 512 k-points, bands at 210 k-points): 20 s on 4 vCPUs (AMD EPYC).", "Together these used 25 vCPU-minutes."]}}